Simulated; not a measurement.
{"formula": "ScNi2RuC", "space_group": "P4/mmm", "property": "relaxed structure and formation energy", "method": {"name": "r²SCAN", "program": "dft", "known_error": "On alloys and other crystals with few anions or none in our tests, it missed measured formation enthalpies by 0.05 eV per atom and volumes by 1.5% on average. Its competing phases and elements may have used any of our builds. Put on one zero, their energies agreed within 0.13 meV per atom in nine of ten, but about one magnetic run in fifty ended in another state."}, "notes": ["A learned potential took the relaxation's first steps, and DFT finished it. No distortion of lower symmetry was looked for, except any that an order of spins or orbitals brings, so the crystal may be unstable against one.", "The hull is built from a list of measured and predicted phases of these elements, in the same method. Most of those were relaxed by a learned potential and then loosely by DFT, which in a few left the potential's cell as it was.", "In our tests the cohesive energies of 22 transition metals missed by 0.4 eV per atom on average, and a compound carries its elements' errors in proportion.", "The states at the Fermi level are averaged over about 0.1 eV.", "Our list of phases has no other structure of this formula, so none was compared."], "values": {"formation_energy_eV_per_atom": -0.298, "energy_above_hull_meV_per_atom": 26, "cohesive_energy_eV_per_atom": 5.75, "band_gap_eV": 0.0, "states_at_fermi_level_per_eV_per_atom": 0.45, "unenhanced_sommerfeld_coefficient_mJ_per_K2_per_mol_of_atoms": 1.06, "density_g_per_cm3": 7.63, "volume_Å3_per_atom": 11.99, "magnetic_order": "none", "dimensions_of_bonding": 3, "is_polar": false, "nearest_neighbours_Å": {"Ni–C": 1.93, "Ru–C": 2.01, "Sc–Ru": 2.73}, "neighbours": {"Sc": "4 Ru at 2.73 Å and 8 Ni at 2.79 Å [cuboctahedron]", "Ni": "2 C at 1.93 Å (180° apart), 4 Ni at 2.73 Å, 4 Sc at 2.79 Å and 4 Ru at 2.79 Å", "Ru": "2 C at 2.01 Å (180° apart), 4 Sc at 2.73 Å and 8 Ni at 2.79 Å", "C": "4 Ni at 1.93 Å and 2 Ru at 2.01 Å [CNi₄Ru₂ octahedron]"}, "shortest_distances_of_other_pairs_Å": {"Sc–Sc": 3.86, "Ru–Ru": 3.86}, "lowest_mixture_of_other_formulas": [{"formula": "Sc4Ni13C4", "space_group": "Cmmm", "share_of_atoms": 0.467, "formation_energy_eV_per_atom": -0.314, "structure_is_by_analogy": true}, {"formula": "Sc3RuC4", "space_group": "C2/m", "share_of_atoms": 0.222, "formation_energy_eV_per_atom": -0.589, "structure_is_from": "the Materials Project"}, {"formula": "Ru", "share_of_atoms": 0.172}, {"formula": "ScNi4", "space_group": "C2/m", "share_of_atoms": 0.139, "formation_energy_eV_per_atom": -0.329, "structure_is_by_analogy": true}], "energy_above_that_mixture_meV_per_atom": 26}, "structure": {"cell": {"a": 3.863, "c": 4.016}, "sites": [["Sc", "1a", 0, 0, 0], ["Ni", "2e", 0, 0.5, 0.5], ["Ru", "1c", 0.5, 0.5, 0], ["C", "1d", 0.5, 0.5, 0.5]], "relaxed_in": "r²SCAN", "before_relaxation": {"source": "a calculated one from the Alexandria database", "space_group": "P4/mmm", "cell": {"a": 3.89, "c": 4.048}, "sites": [["Sc", "1a", 0, 0, 0], ["Ni", "2e", 0, 0.5, 0.5], ["Ru", "1c", 0.5, 0.5, 0], ["C", "1d", 0.5, 0.5, 0.5]]}}, "notes_on_the_results": {"notes": ["The formation energy is relative to hcp Sc (ferromagnetic in r²SCAN, unlike the real metal; the moments lower that metal by about 40 meV per Sc atom), ferromagnetic fcc Ni, hcp Ru and graphite.", "No lower state came from starting with parallel or opposed spins."]}, "run_times": {"relaxation_and_ground_state": ["The learned potential PET-OMat, first guess at the structure, which DFT may not use (5 atoms): 9 s on 4 vCPUs (AMD EPYC).", "r²SCAN single point, 12 runs: from 5 s (5 atoms, 588 k-points, light settings) to 19 s (10 atoms, 300 k-points, spin-polarised, light settings) on 4 vCPUs (AMD EPYC), summing to 2.2 min.", "r²SCAN relaxation (5 atoms, 588 k-points, 6 steps): 12 s on 4 vCPUs (AMD EPYC).", "r²SCAN single point with band energies (5 atoms, 686 k-points, bands at 307 k-points): 12 s on 4 vCPUs (AMD EPYC).", "Together these used 11 vCPU-minutes."]}}